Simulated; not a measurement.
{"formula": "Y5RuPd4", "space_group": "P4/mmm", "property": "Mössbauer parameters", "of": {"nucleus": "99Ru"}, "method": {"name": "r²SCAN", "program": "dft", "known_error": "In our tests its isomer shifts missed 11 measured ones by 0.06 mm/s on average, of a range of 1.9."}, "notes": ["The parameters are for atoms at rest. Velocities are for the γ ray of 89.4 keV. The coupling is eQVzz, for the excited level's tabulated quadrupole moment Q of +231 mb (Stone, IAEA, INDC(NDS)-0833, 2021).", "The isomer shift is against Ru metal, from the density at the nucleus by a straight line that is fitted to the measured shifts of 11 sites. Four of those are complex ions, which we calculated in salts of our own choice. We haven't compared this nucleus's calculated couplings with measured ones."], "caution": "Some of these results are doubtful; see the notes after them.", "structure": {"cell": {"a": 3.463, "c": 17.511}, "sites": [["Y", "1a", 0, 0, 0], ["Y", "2g", 0, 0, 0.2022], ["Y", "2g", 0, 0, 0.4058], ["Ru", "1d", 0.5, 0.5, 0.5], ["Pd", "2h", 0.5, 0.5, 0.1017], ["Pd", "2h", 0.5, 0.5, 0.3013]], "relaxed_in": "r²SCAN", "starting_structure": "a calculated one from the Alexandria database"}, "values": {"sites": {"Ru": {"isomer_shift_mm_per_s": -0.13, "quadrupole_coupling_mm_per_s": 0.25, "Vzz_1e21_V_per_m2": 3.21, "asymmetry": 0, "Vzz_axis": "along c"}}}, "ground_state": {"method": "r²SCAN", "program": "dft", "energy_above_hull_meV_per_atom": 19, "magnetic_order": "none"}, "notes_on_the_results": {"notes": ["At Ru, a coarser mesh of k-points changes the quadrupole coupling by 0.02 mm/s.", "By Löwdin's projections, Ru's d orbitals hold 7.55 electrons, and dxy + dx²−y² − (dxz + dyz)/2 − dz² is −0.11, with z along the axis of Vzz. These counts move charge from anions to cations, so they compare only between sites with like neighbours, and to about 0.03 electron. A positive imbalance makes Vzz more positive, but uneven p orbitals, which aren't counted, often outweigh it."]}, "run_times": {"this_property": ["r²SCAN single point with electric field gradients, 2 runs (10 atoms): 10 s (900 k-points) and 19 s (1,944 k-points) on 16 vCPUs (AMD EPYC).", "r²SCAN single point (10 atoms, 392 k-points): 31 s on 4 vCPUs (AMD EPYC).", "Together these used 9.8 vCPU-minutes."]}}